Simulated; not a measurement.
{"formula": "Ba2MgAg7", "space_group": "P-4m2", "property": "electric field gradients and quadrupole couplings", "method": {"name": "r²SCAN", "program": "dft", "known_error": "In our tests on 74 crystals, 83 quadrupole couplings of various elements lay typically 10% from the measured ones, and within 25% four times in five, though small ones can be far off."}, "notes": ["The gradients are for atoms at rest. Vzz is the tensor's principal value of largest size. A coupling is the size of eQVzz/h, for the isotope's tabulated quadrupole moment Q (Stone, IAEA, INDC(NDS)-0833, 2021). A site's number counts its element's sites in the structure's order."], "caution": "Some of these results are doubtful; see the notes after them.", "structure": {"cell": {"a": 4.641, "c": 11.711}, "sites": [["Ba", "2g", 0, 0.5, 0.2608], ["Mg", "1a", 0, 0, 0], ["Ag", "1b", 0.5, 0.5, 0], ["Ag", "1c", 0.5, 0.5, 0.5], ["Ag", "1d", 0, 0, 0.5], ["Ag", "2g", 0, 0.5, 0.6314], ["Ag", "2g", 0, 0.5, 0.8662]], "relaxed_in": "r²SCAN", "starting_structure": "a calculated one from the Alexandria database"}, "values": {"sites": {"Ba": {"Vzz_1e21_V_per_m2": 1.83, "asymmetry": 0.52, "isotope": "137Ba", "quadrupole_coupling_size_MHz": 10.4, "highest_NQR_line_MHz": 5.44}, "Mg": {"Vzz_1e21_V_per_m2": 0.32, "asymmetry": 0.0, "Vzz_axis": "along c", "isotope": "25Mg", "quadrupole_coupling_size_MHz": 1.54, "highest_NQR_line_MHz": 0.462}, "Ag1": {"Vzz_1e21_V_per_m2": 3.97, "asymmetry": 0.0}, "Ag2": {"Vzz_1e21_V_per_m2": 5.48, "asymmetry": 0.0}, "Ag3": {"Vzz_1e21_V_per_m2": 5.02, "asymmetry": 0.0}, "Ag4": {"Vzz_1e21_V_per_m2": -7.16, "asymmetry": 0.07}, "Ag5": {"Vzz_1e21_V_per_m2": -6.77, "asymmetry": 0.63}}}, "ground_state": {"method": "r²SCAN", "program": "dft", "energy_above_hull_meV_per_atom": 61, "magnetic_order": "none"}, "notes_on_the_results": {"notes": ["At Ba, Ag1, Ag2, Ag3, Ag4 and Ag5, a coarser mesh of k-points may change the gradient by up to a quarter, or by 0.04 × 10²¹ V/m² where it is small."]}, "run_times": {"this_property": ["r²SCAN single point with electric field gradients, 2 runs (10 atoms): 18 s (1,568 k-points) and 31 s (768 k-points) on 16 vCPUs."]}}